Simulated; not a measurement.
{"formula": "Tl3MnSn2Se6", "space_group": "C2/m", "property": "magnetic ground state among collinear orders", "method": {"name": "r²SCAN+rVV10", "program": "dft", "known_error": "On metals of V to Ni other than oxides and halides in our tests, it told rightly whether a magnet has a net moment or is an antiferromagnet in 82 of 96, made strong magnets' net moments 14% too large on average, and gave moments to 13 of 22 that have no magnetic order. Its competing phases and elements may have used any of our builds. Put on one zero, their energies agreed within 0.13 meV per atom in nine of ten, but about one magnetic run in fifty ended in another state."}, "notes": ["The moments are spins alone, and a site's is that within a sphere whose radius is about 0.4 of its atom's shortest bond.", "The values with spin–orbit coupling rest on a further run, with no atom moved and the spins started along c. All the others leave it out.", "Plain r²SCAN's moments in the antiferromagnetic metals that we tested were about right where the measured ones are large, but 1 to 2 μB too high where those are about 2 μB or less. Plain r²SCAN also gives moments, small or large, to many metals that have no magnetic order.", "Without a U, r²SCAN+rVV10 can turn an insulating sulfide or selenide with moments into a metal, as r²SCAN did GaV₄S₈ in our tests, though most such metals had no gap in HSE06 either."], "caution": "Some of these results are doubtful; see the notes after them.", "structure": {"cell": {"a": 6.888, "b": 11.931, "c": 7.96, "beta": 106.59}, "sites": [["Tl", "2a", 0, 0, 0], ["Tl", "4g", 0, 0.3314, 0], ["Mn", "2d", 0, 0.5, 0.5], ["Sn", "4h", 0, 0.1663, 0.5], ["Se", "4i", 0.2406, 0, 0.6978], ["Se", "8j", 0.2289, 0.3371, 0.6998]], "relaxed_in": "r²SCAN+rVV10", "starting_structure": "a calculated one from the Alexandria database"}, "values": {"magnetic_order": "antiferromagnetic", "kind_of_order_is_decided_in_this_method": true, "net_moment_μB_per_formula_unit": 0.0, "site_moments_μB": {"Mn": [4.33, -4.33], "Sn": [0.04, -0.04]}, "with_spin_orbit": {"sizes_of_spin_moments_μB": {"Mn": 4.32}}, "without_it_on_the_same_k_points": {"sizes_of_spin_moments_μB": {"Mn": 4.32}}, "list_of_orders": [{"order": "the ground state's order (spins opposed in none of the Mn–Mn pairs at 6.88 Å and all at 7.98 Å)", "energy_meV_per_magnetic_atom": -4.9}, {"order": "parallel spins", "energy_meV_per_magnetic_atom": 0}, {"order": "spins opposed in 1/4 of the Mn–Mn pairs at 6.88 Å and half at 7.98 Å", "energy_meV_per_magnetic_atom": 5.4}, {"order": "spins opposed in all of the Mn–Mn pairs at 6.88 Å and all at 7.98 Å", "energy_meV_per_magnetic_atom": 12.3}]}, "ground_state": {"method": "r²SCAN+rVV10", "program": "dft", "energy_above_hull_meV_per_atom": 16}, "notes_on_the_results": {"notes": ["By their coarse meshes of k-points, the list's energies can be several meV off.", "Spins are parallel out to 6.89 Å, and opposed in all of the Mn–Mn pairs at 7.96 Å and in all at 8.92 Å. The spins form alternating (001) layers, 7.6 Å apart. With its spins parallel, the net moment is 4.42 μB per formula unit, which counts the spin outside the spheres too.", "This is the lowest state found from seven collinear starts. The list's distances and energies, per Mn, are from rougher runs with fewer k-points, on the structure relaxed from parallel spins. With the two compared states relaxed and with the full k-points, this state lies 6.6 meV per Mn below parallel spins. The list leaves out further states, from +14.8 up."]}}